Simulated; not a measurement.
{"formula": "TiCoSn", "space_group": "F-43m", "property": "a structure, formation energy and energy above competing phases from up to four learned potentials", "method": {"name": "a look by learned potentials, starting from the crystal as relaxed in r²SCAN", "program": "UPET 0.3.1; MACE 0.3.16; ASE 3.30", "run_in": "the learned potential PET-OMATPES", "as_run": ["Learned potentials relaxed the crystal again, with its symmetry kept, so the structure and all values here come from their relaxations and not from DFT's. They give no moments and no gap. This is PET-OMATPES's structure."], "in_general": "Up to four learned potentials, and not DFT, relax the crystal, its elements and its likeliest competing phases: PET-MAD 1.6 and PET-OMATPES, which learned r²SCAN, and PET-OMat and MACE-MPA-0, which learned PBE. The first that suits it gives the values. None has dispersion or tells magnetic orders apart. For nine in ten dense, nonmagnetic crystals, volume was within 1% of r²SCAN's, and energy above competing phases within 25 meV per atom. ASE relaxes each structure, and our own scripts compare their energies. A gas is taken as a solid, with a fixed correction to r²SCAN's gas in the potentials that learned that functional.", "caveats": ["In our tests against r²SCAN, PET-OMATPES's formation energies were typically 0.1 eV too low for each Co (with a scatter of 0.1)."]}, "notes": ["potential | learned from | space group | volume (Å³ per atom) | formation energy (eV per atom) | height above the lowest mixture (meV per atom) | height above the formula's lowest other listed structure (meV per atom)", "In our tests against r²SCAN, PET-OMATPES's formation energies were typically 0.1 eV too low for each Co (with a scatter of 0.1).", "Fixed settings of the potentials' relaxations of a crystal and its competing phases, unless a run says otherwise: BFGS moves the atoms and the cell together, in steps of up to 0.15 Å, until the forces are under 0.003 eV/Å or ten energies in a row lie within 0.04 meV per atom. It stops after 300 steps, or fewer in a cell of over 20 atoms, and has then settled only if its energy moved by under 2 meV per atom in the last fifth of those steps."], "values": {"volume_in_a_learned_potential_at_its_own_relaxed_structure_in_Å³_per_atom": 17.26, "formation_energy_in_a_learned_potential_at_its_own_relaxed_structures_in_eV_per_atom": -0.294, "energy_above_competing_phases_in_a_learned_potential_at_its_own_relaxed_structures_in_meV_per_atom": 90}, "structure": {"cell": {"a": 5.934}, "sites": [["Ti", "4a", 0, 0, 0], ["Co", "4c", 0.25, 0.25, 0.25], ["Sn", "4b", 0.5, 0.5, 0.5]], "relaxed_in": "r²SCAN", "starting_structure": "a calculated one from the Materials Project"}, "notes_on_the_results": {"notes": ["Learned potentials relaxed the crystal again, with its symmetry kept, so the structure and all values here come from their relaxations and not from DFT's. They give no moments and no gap. This is PET-OMATPES's structure.", "Relaxed TiCoSn: space group F-43m, 3 atoms in the primitive cell, 17.26 Å³ per atom, 7.23 g/cm³", "{\"group\": \"F-43m\", \"cell\": {\"a\": 5.917}, \"sites\": [[\"Ti\", \"4a\", 0, 0, 0], [\"Co\", \"4c\", 0.25, 0.25, 0.25], [\"Sn\", \"4b\", 0.5, 0.5, 0.5]]}", "Neighbours: Ti has 4 Co at 2.56 Å and 6 Sn at 2.96 Å. Co has 4 Sn at 2.56 Å and 4 Ti at 2.56 Å. Sn has 4 Co at 2.56 Å and 6 Ti at 2.96 Å.", "PET-OMATPES | r²SCAN | F-43m | 17.26 | −0.294 | 90 | −12", "PET-OMat | PBE | F-43m | 17.59 | −0.342 | 51 | 4", "MACE-MPA-0 | PBE | F-43m | 17.25 | −0.337 | 61 | 16", "Each potential's energies are on its own scale. It relaxed the elements too, and the listed phases that were likeliest to compete: 11 compounds of other formulas and 2 other structures of this formula. In PET-OMATPES the energy above these competing phases is 90 meV per atom, which is the height above the mixture.", "PET-MAD is left out, since it learned from calculations without spin. Given the above, the following numbers count as no result, and can be far off. PET-MAD gave a volume of 17.31 Å³ per atom, a formation energy of −0.437 eV per atom, a height of 61 meV per atom above the lowest mixture and a height of 9 meV per atom above the formula's lowest other listed structure.", "In PET-OMATPES, the lowest mixture is 67% Co₂TiSn (from the Materials Project, space group Fm-3m), 23% Ti₆Sn₅ (from the Materials Project, space group P6_3/mmc) and 10% Ti₂Sn₃ (from the Materials Project, space group Cmce), by atoms. In PET-OMat and PET-MAD, it is 78% Ti₂Co₃Sn₂ (from the Materials Project, space group R3m), 15% Ti₆Sn₅ (from the Materials Project, space group P6_3/mmc) and 7% Ti₂Sn₃ (from the Materials Project, space group Cmce), by atoms. In MACE-MPA-0, it is 78% Ti₂Co₃Sn₂ (from the Materials Project, space group R3m), 17% Ti₆Sn₅ (from the Materials Project, space group P6_3/mmc) and 5% TiSn₂ (from Alexandria, space group Fddd), by atoms. In each potential, the formula's lowest other listed structure is TiCoSn (structure by analogy, space group P-62c).", "Relaxing the crystal took 2 steps in PET-OMATPES (from PET-OMat's result), 2 steps in PET-OMat and 2 steps in MACE-MPA-0."]}, "run_times": {"this_calculation": ["The learned potentials MACE-MPA-0, PET-MAD, PET-OMat and PET-OMATPES, relaxation in each, 19 runs: from 15 s to 41 s (both of those: 2 atoms) on 4 vCPUs (AMD EPYC), summing to 7.9 min."]}}